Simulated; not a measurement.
{"defect": "Ga in place of Al", "place": "0.5 Å into the amorphous Al₂O₃ from interface 1, amorphous InGaZnO₄ under amorphous Al₂O₃", "stack": "amorphous Al₂O₃ on amorphous InGaZnO₄", "series": ["Ga on the Al site of amorphous Al₂O₃ in a stack of amorphous Al₂O₃ on amorphous InGaZnO₄, by its depth at interface 1, amorphous InGaZnO₄ under amorphous Al₂O₃"], "model": "The clean cell has 270 atoms and is 11.0 × 11.0 Å in the plane. It repeats 14 Å of amorphous InGaZnO₄ and 11 Å of amorphous Al₂O₃, with no vacuum. The periodic stack has 14 Å of amorphous InGaZnO₄ and 11 Å of amorphous Al₂O₃, with two abrupt interfaces and no hydrogen. Both glasses were melted and quenched together, with walls to keep their cations from mixing, on the learned potential NEP89, and then annealed on the learned potential PET-MAD, while a restraint kept the layers from polarising along the normal. This one was chosen from 8 that r²SCAN relaxed, by their energies, gaps, built-in fields and odd coordinations. r²SCAN aged it by keeping whichever of 630 local disturbances lowered it, and relaxed its atoms and its period at a fixed area. The disorder of so small a cell leaves a built-in field of about 0.4 V/nm in the amorphous InGaZnO₄, in r²SCAN. It is one model of many possible local structures.", "method": "Plane-wave PAW DFT in our DFT code, with waves that fade out about a cutoff of 510 eV and end at 561, the one k-point (¼, ¼, ¼) and 0.01 eV of Gaussian smearing. The meta-GGA r²SCAN and the screened hybrid HSE06 each relaxed all the atoms, at a fixed lattice. The learned potential PET-MAD, which knows no charge, relaxed 48 starts near this site and proposed 12 forms. Rough neutral single points, and then the relaxed states' orbitals, suggested which charges could be stable with the Fermi level between about 0.0 and 4.2 eV on HSE06's scale below. No charge past ±4 was tried, nor past ±2 in a cell that differs from the clean one only by an O atom or an added H. r²SCAN relaxed the likeliest forms, and some that were built by rule, with the charge 0 or −1. In each charge that it held, it also relaxed any new form among the lowest two that another learned potential found from those forms and 32 or more distortions. That search had two rounds, whose starts and forms are counted together, repeats included. The second had more and other distortions, and handed up to twice as many forms to r²SCAN. HSE06 relaxed the lowest of them and further starts, with the charge 0 or −1. Each charge's lowest state was then solved again, in every functional, with a free spin and a search for lower electronic states. A charge counts only if it stays at the defect. Its periodic images are removed by this study's own solution of Komsa and Pasquarello's model, with a Gaussian charge and a fitted dipole between layers of calculated permittivity, lined up at the far atoms. As a check, HSE06 relaxed each state again in a cell of twice the area, without that search. A layer's band edges are calculated apart, in the same functional on a k-mesh, and lined up by the potential at its inner atoms. They are the bulk material's, and lack a thin layer's confinement, though a monolayer's are those of the lone sheet. A crystal's have r²SCAN's shift from spin–orbit coupling, which nothing else has, and a glass's lie in the tails of its bands. No energy has vibrations or temperature.", "known_errors": "Against 10 measured levels of dangling bonds at Si and SiC under SiO₂, HSE06 was 0.58 eV off on average (28% of the gap). That failed our check, as it did no better between like cases than predicting no change. On Si its +1/0 levels were on average 0.31 eV too low (28%), and its 0/−1 levels 0.13 eV too high (12%). On SiC those of a C adatom over a second-layer C, which may not be the measured centre, were 2.01 eV too high (62%). Against 46 measured levels of main-group defects in bulk crystals, placed in the middle of such stacks' channels, HSE06 gave a value for 43, and was 0.13 eV off on average (7% of the gap). That missed our marks, but beat predicting no change between like cases. Against 24 measured levels of transition metals placed likewise, HSE06 was 0.18 eV off on average (13% of the gap). That passed our check. Against 9 measured levels in insulators, which are less surely assigned, HSE06 gave a value for 7, and was 0.54 eV off on average (8% of the insulator's calculated gap), mostly too low. That missed our marks, but beat predicting no change between like cases. Against 36 measured valence offsets at insulators, HSE06 was 0.73 eV off on average (36% of their size), mostly too low. That missed our marks, but beat predicting no change between like cases. HSE06's isotropic hyperfine couplings were a median of 22% from 9 measured ones. That missed our marks, but beat predicting no change between like cases. This stack's HSE06 barrier for holes from amorphous InGaZnO₄ into amorphous Al₂O₃, as a mean over its interfaces, is 1.21 eV (127%) under one laboratory's measurement, and has the opposite sign, so which side's band edge is the higher is probably wrong here. A 4×4 k-mesh moved r²SCAN's formation energies of seven defects by up to 0.03 eV (about 1%) in a stack on Si that is 12 Å wide, and a Si vacancy's by 0.18 eV (about 5%) in one of 11 Å. The search for forms had one round unless the method says two, and it can miss a lower one, above all in a glass. After one round, a harder search put some charge over 0.1 eV lower in r²SCAN in 18 of 70 random defects, by 0.55 eV on average (19% of those formation energies) and up to 1.3. After two, a third round did so in 8 of 50 others, by 0.47 eV on average (23% of those formation energies) and up to 1.0. A state with fewer than two unpaired electrons had our DFT code's light search for lower electronic states, and its standard one lowered none of 180 such states. In 139 defects, VASP's r²SCAN levels on the same structures differed by 0.02 eV on average (0.8% of the first layer's HSE06 gap).", "notes": ["None of the other charges that were tried gave HSE06 a deep level in that range. This cell can't show a shallow level.", "The defect may have further levels in its own layer's wider gap, since a charge whose orbital lies in the bands of amorphous InGaZnO₄ can't be kept on it here.", "In HSE06 the valence band of amorphous Al₂O₃ reaches into the gap of amorphous InGaZnO₄, to 0.37 eV, so a level or a Fermi level under that lies in that band."], "conventions": "Edges, levels and orbitals count from each functional's own valence edge of amorphous InGaZnO₄, where that layer comes nearest to the defect. A formation energy has the Fermi level there, and exchanges atoms with α-Ga and fcc Al. A solid element has its r²SCAN structure, a dense k-mesh, and no spin unless it's Cr, Mn, Fe, Co or Ni. A hybrid's energy for a metal is a doubtful zero, as the program often warned there of an unstable state, and its search lowered Co and Ni by 0.1 to 0.3 eV an atom. Atoms keep their numbers in the clean stack. The near atoms' places count from the defect's centre, with z across the layers. Each is at its periodic image nearest that, so a bond may cross the cell's edge. An IAO charge is an atom's charge in our DFT code's intrinsic atomic orbitals.", "the_site_in_the_clean_stack_in_HSE06": {"atoms": [{"atom": "Al169", "bonds_angstrom": ["O 1.700", "O 1.733", "O 1.752", "O 1.789"], "bond_angles_degrees": [100.1, 102.6, 107.6, 107.9, 114.3, 124.5], "iao_charge": 1.35}]}, "band_edges_eV": {"HSE06": {"amorphous InGaZnO₄": {"valence": 0.0, "conduction": 2.62}, "amorphous Al₂O₃": {"valence": 0.37, "conduction": 5.81}}, "HISS": {"amorphous InGaZnO₄": {"valence": 0.0, "conduction": 3.55}, "amorphous Al₂O₃": {"valence": 0.3, "conduction": 6.81}}, "TASK": {"amorphous InGaZnO₄": {"valence": 0.0, "conduction": 2.47}, "amorphous Al₂O₃": {"valence": 0.27, "conduction": 6.39}}, "r²SCAN": {"amorphous InGaZnO₄": {"valence": 0.0, "conduction": 1.51}, "amorphous Al₂O₃": {"valence": 0.34, "conduction": 4.71}}}, "lowest held charges as the Fermi level rises through the gap of amorphous InGaZnO₄": {"HSE06": ["0"], "HISS": ["0"], "TASK": ["0"], "r²SCAN": ["0"]}, "charge_states": [{"charge": "0", "formation_energy_eV": {"HSE06": 3.08, "HISS": 3.25, "r²SCAN": 3.16}, "in_HSE06": {"net_spin_moment_mu_B": 0, "atoms": [{"atom": "Ga271", "bonds_angstrom": {"O105": 1.773, "O254": 1.803, "O113": 1.82, "O119": 1.868}, "bond_angles_degrees": [97.2, 103.9, 107.2, 107.3, 115.4, 126.0], "iao_charge": 1.16}], "new_bonds_angstrom": {"O105–Ga271": 1.77, "O113–Ga271": 1.82, "O119–Ga271": 1.87, "O254–Ga271": 1.8}, "largest_move_of_a_host_atom_angstrom": {"within 5 Å": 0.11, "beyond": 0.04}, "included_correction_for_periodic_images_eV": 0.0, "near_atoms_angstrom": {"Ga271": [0.0, 0.0, 0.0], "O105": [-0.04, -1.41, -1.07], "O254": [1.38, -0.23, 1.14], "O113": [-1.49, 0.26, 1.01], "O119": [-0.12, 1.31, -1.33], "O268": [2.61, 0.35, -1.17], "Ga12": [1.63, 2.11, -1.36], "Al153": [1.83, -1.97, 1.41], "Al146": [-1.85, 2.0, 1.4], "O82": [0.04, -2.73, 1.42], "Al180": [3.02, 0.5, 0.63], "Al149": [-0.58, -3.02, -0.65], "Ga7": [-1.88, 1.96, -1.59], "O133": [-0.19, 2.67, 1.67], "O259": [2.45, 2.22, 0.42], "Al182": [-3.07, -0.49, 1.42], "In40": [0.54, -1.68, -3.11]}}, "change of HSE06's formation energy in a cell of twice the area, eV": 0.0}], "to_add_to_HSE06's_formation_energies_eV": {"with Al from amorphous Al₂O₃ that is in equilibrium with the element O": -7.49}, "charges_tried_and_not_held": {"HSE06": {"−1": "an electron lay in the stack's own empty states, wholly or in part"}, "r²SCAN": {"−1": "an electron lay in the stack's own empty states, wholly or in part"}}, "agreement_of_the_functionals": {"formation_energies_of_one_sign": "1 of 1"}, "run_times": ["r²SCAN relaxation in our DFT code, 7 runs (270 atoms): 71 to 562 s each on 16 vCPUs (AMD EPYC, AMD EPYC 9755, Intel Xeon).", "search of the defect's forms with the learned potential PET-MAD, 2 runs (270 atoms): 208 to 220 s each on 16 vCPUs (Intel Xeon).", "r²SCAN single point with a search for lower states in our DFT code, 2 runs (270 atoms): 135 to 245 s each on 16 vCPUs (AMD EPYC, Intel Xeon 6975P-C).", "r²SCAN rough single points on the proposed forms in our DFT code, 2 runs (270 atoms): 102 to 174 s each on 16 vCPUs (AMD EPYC).", "relaxations with a learned potential, and not DFT, 2 runs (270 atoms): 7 to 15 s each on one shared H100.", "HSE06 relaxation in our DFT code (270 atoms): 19 s on one H200.", "HSE06 single point with a search for lower states in our DFT code (270 atoms): 35 s on one H200.", "HSE06 relaxation in our DFT code (270 atoms): 487 s on 16 vCPUs (Intel Xeon).", "HSE06 relaxation in our DFT code (270 atoms): 1,201 s on 32 vCPUs (AMD EPYC 9755).", "HSE06 single point with a search for lower states in our DFT code (270 atoms): 1,642 s on 32 vCPUs (AMD EPYC 9755).", "HISS single point with a search for lower states in our DFT code (270 atoms): 725 s on 32 vCPUs (AMD EPYC).", "HISS single point with a search for lower states in our DFT code (270 atoms): 63 s on one H100.", "TASK single point with a search for lower states in our DFT code, 2 runs (270 atoms): 129 to 327 s each on 16 vCPUs (AMD EPYC, Intel Xeon).", "HSE06 relaxation in our DFT code (540 atoms): 555 s on 60 vCPUs (Intel Xeon).", "HSE06 relaxation in our DFT code (540 atoms): 34 s on one H100."]}